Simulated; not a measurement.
{"formula": "Bi2TeSe2", "space_group": "R-3m", "property": "point defect", "of": {"defect": "Pm on Bi's site"}, "method": {"name": "r²SCAN+rVV10 supercell at one k-point, searched from several starting structures in PBEsol, corrected for its size, and set against HSE06's band edges, with the 4f electrons of Pm held in the core, as many as Pm³⁺ has", "program": "VASP 6.6.1, with our DFT code for the band edges and the permittivity, and pydefect 0.10.1 for the correction", "known_error": "This sort of defect wasn't checked systematically, but donors' levels deeper than 0.1 eV were 0.4 eV from measured ones on average, and anion vacancies' 0.6 eV; any level at which the 4f shell of Pm gains or loses an electron is missing, and so is any charge that needs one; formation energies were 0.5 eV off for Schottky and Frenkel pairs, nearly all in halides, and a like calculation of neutral oxygen vacancies was 0.8 eV off."}, "notes": ["Charges from +2 to −2 were calculated, in a supercell of 50 atoms whose images lie 11.2 Å apart. There, at one mean-value k-point, away from Γ, VASP relaxed 14 defect structures with PBEsol, and then, with r²SCAN+rVV10, the best at each charge that the defect held. A relaxation stops, often at its first step in the second functional, once it is predicted to gain under 4 meV more in the first or 8 meV in the second, and that gain is counted. One that runs out of steps may have up to 50 meV left. The size correction (after Kumagai and Oba) uses a static permittivity of 16 to 104 by axis.", "The 4f electrons of Pm are held in the core, so any band edge, level or trapping that they would bring is left out.", "An electron that might trap itself beside it wasn't sought. Only the nearest neighbours are listed, so longer bonds may be left out.", "The remaining notes are on the crystal's structure and ground state.", "The ground state's two gaps alone don't show whether spin–orbit coupling has inverted the bands.", "Without spin–orbit coupling, the gap in r²SCAN+rVV10 of a compound of Pb, Bi or Po can be far wider than the real one, as it is in PbTe and Bi₂Te₃.", "With spin–orbit coupling a gap in r²SCAN+rVV10 is usually too narrow, unless the bands are inverted, so it needn't be nearer the real one than the gap without."], "caution": "Some of these results are doubtful; see the notes after them.", "structure": {"cell": {"a": 4.236, "c": 29.873}, "sites": [["Bi", "6c", 0, 0, 0.4043], ["Te", "3a", 0, 0, 0], ["Se", "6c", 0, 0, 0.2122]], "relaxed_in": "r²SCAN+rVV10", "starting_structure": "a calculated one from the Materials Project"}, "values": {"host_band_gap_eV": 1.19, "stable_charges": [0], "transition_levels": [], "formation_energy_with_fermi_level_at_valence_band_top_eV": {"0": 0.59}, "formation_energy_with_fermi_level_in_mid_gap_eV": 0.59, "growth_for_these_energies": {"favours_the_defect": "most", "chemical_potentials_from_elements_at_0_K_eV": {"Pm": -4.48, "Bi": 0.0}, "in_equilibrium_with": ["the phases into which the crystal would decompose, in its place", "solid Bi₂Te₂Se from the Materials Project", "solid Pm₂Se₃ from the Materials Project"]}}, "ground_state": {"method": "r²SCAN+rVV10", "program": "our DFT code", "energy_above_hull_meV_per_atom": 41, "magnetic_order": "none"}, "notes_on_the_results": {"notes": ["Aligned by the mean electrostatic potential, HSE06's valence-band top lies 0.18 eV below r²SCAN+rVV10's, and its conduction-band bottom 0.03 eV above r²SCAN+rVV10's, whose gap is 0.98 eV with the supercell's settings. These values leave out spin–orbit coupling, which narrows the ground state's gap by 0.92 eV. Unless it is said below, a deep level stays put while those edges move, so its depth changes by that edge's shift.", "The defect is neutral at every Fermi level, with no level in the gap. No positive state was found to be stable in the gap (though the crossing (+2/0) lies only 0.14 eV inside the valence band).", "At a charge of 0, it has 3 Se at 2.89 Å and 3 Te at 3.22 Å, where Bi had 3 Se at 2.87 Å and 3 Te at 3.24 Å.", "At a charge of +2 it or the atoms near it can rearrange, but the best such structure that was found misses being stable by 0.29 eV where it comes nearest: it has 3 Se at 2.89 to 3.01 Å and 3 Te at 3.18 to 3.25 Å, where Bi had 3 Se at 2.87 Å and 3 Te at 3.24 Å, and one Se atom has moved 0.7 Å towards the defect's site.", "These energies put the crystal 41 meV per atom above its competing phases of other formulas, so it is taken as level with them, which narrows the chemical potentials' range or fixes them.", "These numbers aren't settled, and are only for information. With the Fermi level at the valence-band top, the formation energy came out at 0.88 eV at a charge of +2.", "The remaining notes are on the crystal's structure and ground state.", "Another structure of this formula, one from the Materials Project in space group R3m, lies 40 meV per atom below the crystal."]}, "run_times": {"this_property": ["Our DFT code, r²SCAN single point, 2 runs (5 atoms): 6 s (81 k-points) and 6 s (338 k-points) on 4 vCPUs (Intel Xeon).", "Our DFT code, r²SCAN single point with band energies, 4 runs (5 atoms): from 5 s (121 k-points, bands at 4 k-points) to 8 s (81 k-points, bands at 59 k-points) on 4 vCPUs, summing to 26 s.", "Our DFT code, HSE06 single point with band energies (5 atoms, 100 k-points, bands at 7 k-points): 65 s on 16 vCPUs (AMD EPYC).", "Our DFT code, r²SCAN DFPT Γ-point phonons, permittivity and Born charges with their ground state (5 atoms, 200 k-points, 1,350-point k-mesh for the density and further k-points of its own for the field's response): 44 s on 16 vCPUs (AMD EPYC).", "pydefect, finite-size charge corrections, 14 runs: 2 to 3 s each on 4 vCPUs, summing to 30 s.", "Its runs, timed or not, include those on the perfect crystal, and any on an element, but not those behind its hull of competing phases."]}}